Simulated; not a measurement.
{"formula": "Mg5Rh2Pt", "space_group": "Pbam", "property": "electric field gradients and quadrupole couplings", "method": {"name": "r²SCAN", "program": "dft", "known_error": "These runs use's own PAW data, which differ from the ground state's."}, "notes": ["The gradients are for atoms at rest. Vzz is the tensor's principal value of largest size. A coupling is the size of eQVzz/h, for the isotope's tabulated quadrupole moment Q (Stone, IAEA, INDC(NDS)-0833, 2021). A site's number counts its element's sites in the structure's order.", "Spin–orbit coupling is left out, which can move the gradients at and beside Pt. In our tests it moved some heavy elements' by next to nothing, and Bi's in Bi₂Se₃ by over half.", "We haven't compared a gradient at Pt with measurement, so the known error doesn't cover it."], "caution": "Some of these results are doubtful; see the notes after them.", "structure": {"cell": {"a": 5.51, "b": 10.777, "c": 4.365}, "sites": [["Mg", "2a", 0, 0, 0], ["Mg", "4g", 0.1141, 0.2648, 0], ["Mg", "4h", 0.174, 0.608, 0.5], ["Rh", "4h", 0.1656, 0.8632, 0.5], ["Pt", "2c", 0, 0.5, 0]], "relaxed_in": "r²SCAN", "starting_structure": "a calculated one from the Alexandria database"}, "values": {"sites": {"Mg1": {"Vzz_1e21_V_per_m2": 1.42, "asymmetry": 0.27, "isotope": "25Mg", "quadrupole_coupling_size_MHz": 6.83, "highest_NQR_line_MHz": 2.02}, "Mg2": {"Vzz_1e21_V_per_m2": 1.33, "asymmetry": 0.42, "isotope": "25Mg", "quadrupole_coupling_size_MHz": 6.38, "highest_NQR_line_MHz": 1.85}, "Mg3": {"Vzz_1e21_V_per_m2": 0.55, "asymmetry": 0.68, "isotope": "25Mg", "quadrupole_coupling_size_MHz": 2.64, "highest_NQR_line_MHz": 0.735}, "Rh": {"Vzz_1e21_V_per_m2": 1.01, "asymmetry": 0.02}, "Pt": {"Vzz_1e21_V_per_m2": 17.2, "asymmetry": 0.38, "Vzz_axis": "at 51° to its shortest bond (to Mg)"}}}, "ground_state": {"method": "r²SCAN", "program": "dft", "energy_above_hull_meV_per_atom": 39, "magnetic_order": "none"}, "notes_on_the_results": {"notes": ["By Löwdin's projections in the DFT code, Pt's d orbitals hold 9.50 electrons, and dxy + dx²−y² − (dxz + dyz)/2 − dz² is −0.03, with z along the axis of Vzz. These counts move charge from anions to cations, so they compare only between sites with like neighbours, and to about 0.03 electron. A positive imbalance makes Vzz more positive, but uneven p orbitals, which aren't counted, often outweigh it.", "The gradient at Pt is what is left of large parts that cancel.", "At Mg1, Mg2, Mg3 and Rh, a coarser mesh of k-points may change the gradient by up to a quarter, or by 0.04 × 10²¹ V/m² where it is small."]}, "run_times": {"this_property": ["r²SCAN single point with electric field gradients (16 atoms, 792 k-points): 2.2 min on 4 vCPUs (Intel Xeon).", "r²SCAN single point with electric field gradients on a coarser k-mesh as a check (16 atoms, 378 k-points): 1.9 min on 4 vCPUs (Intel Xeon).", "r²SCAN single point (16 atoms, 378 k-points): 13 s on 16 vCPUs (AMD EPYC).", "Together these used 20 vCPU-minutes."]}}